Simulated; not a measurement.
{"formula": "Ga4Te3", "space_group": "Pnnm", "property": "band gap under pressure", "method": {"name": "r²SCAN+rVV10, from cells of slightly less and more volume with the shape and atoms relaxed, at 0 K", "program": "dft", "known_error": "In our tests of r²SCAN on nine mostly stiff crystals without moments, the gap's dE/d ln V was on average 1.0 eV from the measured one and its dE/dP 7 meV per GPa, though a soft crystal's error per GPa can be many times that."}, "notes": ["The slopes leave out spin–orbit coupling, which can change them."], "caution": "The crystal's structure or ground state is in some doubt; see the notes after the results.", "values": {"gap_slope_with_pressure_meV_per_GPa": -43.9, "gap_slope_with_log_volume_eV": 1.42, "least_direct_gap_slope_with_log_volume_eV": 1.44, "hydrostatic_bulk_modulus_GPa": 32.4}, "structure": {"cell": {"a": 11.949, "b": 14.713, "c": 4.203}, "sites": [["Ga", "4g", 0.0338, 0.1909, 0], ["Ga", "4g", 0.112, 0.4331, 0], ["Ga", "4g", 0.1454, 0.0508, 0], ["Ga", "4g", 0.1428, 0.7193, 0], ["Te", "4g", 0.3564, 0.4383, 0], ["Te", "4g", 0.3623, 0.1027, 0], ["Te", "4g", 0.3535, 0.7794, 0]], "relaxed_in": "r²SCAN+rVV10", "starting_structure": "a guess, made by putting other elements into another crystal's structure, and relaxing or resizing it with learned potentials"}, "ground_state": {"method": "r²SCAN+rVV10", "program": "dft", "energy_above_hull_meV_per_atom": 85, "band_gap_eV": 0.4, "band_gap_with_spin_orbit_eV": 0.37, "magnetic_order": "none"}, "notes_on_the_results": {"notes": ["With 1% less and more volume (steps of 0.01 in ln V), and the shape and atoms relaxed, the pressure changes by +0.34 and −0.31 GPa, which is a bulk modulus of 32.4 GPa. Each 1% of volume changes a by 0.29%, b by 0.66% and c by 0.05%.", "The r²SCAN+rVV10 gap changes by −13 meV when squeezed and by +15 meV when stretched, so dE/d ln V is 1.42 eV and dE/dP is −43.9 meV per GPa.", "The gap stays direct, so the least direct gap has nearly the same slope.", "The remaining notes are on the crystal's structure and ground state.", "The ground state's band edges weren't searched for again with spin–orbit coupling, so its gap with that may be too wide.", "In r²SCAN+rVV10, a gap as narrow as this crystal's is often half the real one, or less."]}, "run_times": {"this_property": ["r²SCAN+rVV10 relaxation in a fixed cell, 6 runs (28 atoms, 60 k-points): from 16 s (1 step) to 58 s (6 steps) on 16 vCPUs (AMD EPYC), summing to 3.7 min.", "r²SCAN+rVV10 single point with band energies, 3 runs (28 atoms, 40 k-points): from 14 s (bands at 22 k-points) to 17 s (bands at 15 k-points) on 16 vCPUs (AMD EPYC), summing to 45 s.", "Together these used 71 vCPU-minutes."]}}